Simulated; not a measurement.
{"formula": "Li5PS4Cl2", "space_group": "Amm2", "property": "effective masses", "method": {"name": "r²SCAN without spin–orbit coupling or phonons, as the bare bands' conductivity masses, averaged over each edge's carriers at 300 K", "program": "The DFT code and BoltzTraP2 26.3.1", "known_error": "In our tests against HSE06 with spin–orbit coupling, r²SCAN's mean masses were 8% off for the electrons of 12 semiconductors and 13% off for the holes of nine, which were mostly too light."}, "notes": ["A carrier's mass is the harmonic mean over directions.", "The distance to the next band is the least at one k-point, among the states within 0.1 eV of the edge.", "Coordinates of k are in the reciprocal axes of the conventional cell.", "The remaining notes are on the crystal's structure and ground state.", "The gap in r²SCAN is typically 20 to 30% too narrow, by our tests."], "values": {"electron_mass_mₑ": 1.2, "electron_masses_by_direction_mₑ": {"along b": 0.7, "along a": 1.4, "along c": 3.7}, "electron_density_of_states_mass_mₑ": 1.6, "effective_density_of_conduction_states_at_300_K_per_cm3": 5e+19, "conduction_bottom_at": "zone-boundary point k = (0, 1, 0)", "distance_to_the_next_conduction_band_eV": 1.08, "hole_mass_mₑ": 1.5, "hole_masses_by_direction_mₑ": {"along b": 0.66, "along c": 4.2, "along a": 5.4}, "hole_density_of_states_mass_mₑ": 2.6, "effective_density_of_valence_states_at_300_K_per_cm3": 1.1e+20, "valence_top_at": "zone-boundary point k = (0.5, 1, 0)", "distance_to_the_next_valence_band_eV": 0.27}, "structure": {"cell": {"a": 7.181, "b": 10.397, "c": 5.97}, "sites": [["Li", "2a", 0, 0, 0], ["Li", "8f", 0.254, 0.1926, 0.4868], ["P", "2b", 0.5, 0, 0.9434], ["S", "4c", 0.2673, 0, 0.7431], ["S", "4e", 0.5, 0.1601, 0.1456], ["Cl", "4d", 0, 0.1767, 0.2341]], "relaxed_in": "r²SCAN", "starting_structure": "a calculated one from the Materials Project"}, "ground_state": {"method": "r²SCAN", "program": "dft", "energy_above_hull_meV_per_atom": 19, "magnetic_order": "none"}, "run_times": {"this_property": ["r²SCAN single point with band energies (12 atoms, 48 k-points, bands at 51 k-points): 18 s on 4 vCPUs (Intel Xeon).", "r²SCAN single point with band energies, 4 runs (12 atoms, 48 k-points): from 11 s (bands at 247 k-points) to 13 s (bands at 320 k-points) on 16 vCPUs (Intel Xeon), summing to 50 s.", "BoltzTraP2, band interpolation and Boltzmann transport (12 atoms, 4 bands, 482 irreducible k-points): 6 s on 4 vCPUs (AMD EPYC).", "Together these used 15 vCPU-minutes."]}}